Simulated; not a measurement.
{"formula": "Zr8Bi2S", "space_group": "C2/m", "property": "plasma frequency and Fermi velocity", "method": {"name": "r²SCAN", "program": "The DFT code and BoltzTraP2 26.3.1", "known_error": "In our tests on 28 metals, its plasma frequencies missed the measured ones by 13% in the median and were mostly too high, most of all in the magnets Fe and FeSn, at 1.7 and 2.6 times the measured."}, "notes": ["BoltzTraP2 interpolated the bands from 614 irreducible k-points. The sums over the Fermi surface are at 300 K, without spin–orbit coupling. The plasma frequency is Drude's, unscreened. All electrons are taken to have one mean free path λ, which isn't calculated. Correlations that make electrons heavier are left out."], "values": {"plasma_frequency_eV": 2.37, "rms_fermi_velocity_1e5_m_per_s": 2.78, "resistivity_times_mean_free_path_1e-16_ohm_m2": 26.5, "lowest_plasma_frequency_eV": 1.78, "highest_plasma_frequency_eV": 2.92, "resistivity_times_mean_free_path_along_best_axis_1e-16_ohm_m2": 19.3, "resistivity_times_mean_free_path_along_worst_axis_1e-16_ohm_m2": 38.7}, "structure": {"cell": {"a": 16.701, "b": 3.8, "c": 7.982, "beta": 94.52}, "sites": [["Zr", "4i", 0.0856, 0, 0.5106], ["Zr", "4i", 0.1583, 0, 0.0415], ["Zr", "4i", 0.2985, 0, 0.6441], ["Zr", "4i", 0.4849, 0, 0.7791], ["Bi", "4i", 0.3259, 0, 0.2451], ["S", "2a", 0, 0, 0]], "relaxed_in": "r²SCAN", "starting_structure": "a calculated one from the Alexandria database"}, "ground_state": {"method": "r²SCAN", "program": "dft", "energy_above_hull_meV_per_atom": 23, "magnetic_order": "none"}, "notes_on_the_results": {"notes": ["The plasma frequency is 2.92 eV along b, 2.29 at 20° from the normal to the bc plane and 1.78 at 20° from c, with a root mean square of 2.37. On their own k-mesh, these sums have 0.64 states per eV and atom at the Fermi level.", "The resistivity times λ is 19.3 × 10⁻¹⁶ Ω m² along b, 28.1 at 18° from the normal to the bc plane and 38.7 at 18° from c, with a harmonic mean of 26.5."]}, "run_times": {"this_property": ["r²SCAN single point with band energies, 5 runs (11 atoms, 192 k-points): from 13 s (bands at 85 k-points) to 29 s (bands at 614 k-points) on 16 vCPUs, summing to 1.9 min.", "BoltzTraP2, band interpolation and Boltzmann transport, 3 runs (11 atoms, 8 bands): from 3 s (85 irreducible k-points) to 4 s (614 irreducible k-points) on 4 vCPUs (Intel Xeon), summing to 10 s.", "Together these used 31 vCPU-minutes."]}}